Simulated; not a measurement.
{"formula": "Cu2Ti3O8", "space_group": "C2/m", "property": "band gap", "method": {"name": "HSE06, without phonons or spin–orbit coupling", "program": "dft", "known_error": "In our tests on nine magnetic oxides of copper, HSE06's gap was always wider than the measured one, by 1.4 eV on average."}, "notes": ["HSE06's band edges were sought on its k-mesh, at points where the ground state's bands lie at or near their edges, and where its own levels pointed to a narrower gap. So a place that symmetry doesn't fix is usually taken from those bands, and is only rough.", "Excitations within a partly filled d shell can absorb light far below this gap.", "Coordinates of k are in the reciprocal axes of the conventional cell.", "The remaining notes are on the crystal's structure and ground state.", "r²SCAN can choose the wrong magnetic order, or give one to a crystal that really has none."], "structure": {"cell": {"a": 9.653, "b": 5.802, "c": 5.111, "beta": 99.87}, "sites": [["Cu", "4i", 0.2796, 0, 0.9476], ["Ti", "2a", 0, 0, 0], ["Ti", "4h", 0, 0.263, 0.5], ["O", "4i", 0.0989, 0, 0.3549], ["O", "4i", 0.3956, 0, 0.6197], ["O", "8j", 0.1223, 0.2313, 0.8634]], "relaxed_in": "r²SCAN", "starting_structure": "a calculated one from the Open Quantum Materials Database"}, "values": {"band_gap_eV": 3.61, "gap_type": "indirect", "valence_top_at": "near k = (0, 0.65, 0)", "conduction_bottom_at": "near k = (0.98, 0.33, −0.5)", "least_direct_gap_eV": 3.74, "least_direct_gap_at": "near k = (0.4, 0.4, −0.4)", "sizes_of_the_largest_moments_within_atomic_spheres_μB": {"Cu": 0.76}}, "ground_state": {"method": "r²SCAN", "program": "dft", "energy_above_hull_meV_per_atom": 92, "band_gap_eV": 1.16, "magnetic_order": "antiferromagnetic"}, "run_times": {"this_property": ["HSE06 single point with band energies (13 atoms, 50 k-points, bands at 4 k-points, spin-polarised): 2.1 min on 16 vCPUs (AMD EPYC)."]}}